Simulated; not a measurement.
{"formula": "CsCeBr4", "space_group": "Cmcm", "property": "effective masses", "method": {"name": "r²SCAN+U without spin–orbit coupling or phonons, as the bare bands' conductivity masses, averaged over each edge's carriers at 300 K", "program": "The DFT code and BoltzTraP2 26.3.1", "known_error": "Our tests don't cover masses that fail their checks, or that are from a gap under 0.1 eV."}, "notes": ["Values are capped at 50 mₑ. A heavier mass is only rough, and the interpolation's noise can make it far too light.", "These masses can depend strongly on the U, and with the same U two codes differed by a quarter in one of our tests. Real carriers in such a crystal may hop as small polarons, which are left out.", "The remaining notes are on the crystal's structure and ground state.", "In our tests on UO₂, CeO₂ and CeF₃, the gap in r²SCAN+U was about 1 to 3 eV too narrow (against the measured gaps in Chen and Kaltsoyannis, J. Phys. Chem. C 126, 11426, 2022; Lukens et al., Chemical Science, 2023; and Itoh et al., Journal of Luminescence, 2009).", "r²SCAN+U can choose the wrong magnetic order, or give one to a crystal that really has none."], "caution": "Some of these results are doubtful; see the notes after them.", "values": {"electron_mass_mₑ": null, "hole_mass_mₑ": null}, "structure": {"cell": {"a": 5.932, "b": 21.82, "c": 8.284}, "sites": [["Cs", "4c", 0, 0.3324, 0.25], ["Ce", "4c", 0, 0.097, 0.25], ["Br", "4a", 0, 0, 0], ["Br", "4c", 0, 0.5928, 0.25], ["Br", "8f", 0, 0.1869, 0.004]], "relaxed_in": "r²SCAN+U (U = 1 eV on Ce)", "starting_structure": "a calculated one from the Alexandria database"}, "ground_state": {"method": "r²SCAN+U", "program": "dft", "energy_above_hull_meV_per_atom": 55, "magnetic_order": "antiferromagnetic", "kind_of_order_is_decided_in_this_method": false}, "notes_on_the_results": {"notes": ["Carrier masses, by BoltzTraP2 on the DFT code's bands in r²SCAN+U without spin–orbit coupling, whose gap is 2.11 eV. They are averaged over the carriers in all of a band edge's valleys at 300 K, with one relaxation time, and over magnetic domains. The figures in these notes are only a guide, and aren't given as values.", "Electrons: 21.0 mₑ along a, 520 along c and 3800 along b, with a harmonic mean of 60. Their density-of-states mass, with all bands and valleys, is 24.5 mₑ. Two bands of one spin meet at the edge, to within 5 meV.", "Holes: over 85000 mₑ in all directions. Their density-of-states mass, with all bands and valleys, is 27.7 mₑ. Two bands of one spin meet at the edge, to within 5 meV.", "The magnetic cell is twice as large as the crystal's primitive cell. That folds the bands, so the next band can be the same one, brought from another wavevector.", "The interpolation failed our checks on a uniform k-mesh of 48 points, so these masses are from one of 3,000, with any finer points near the band edges.", "These masses aren't settled, since they fail our usual checks: the holes' interpolated slopes are too far from the calculated ones.", "The remaining notes are on the crystal's structure and ground state.", "The magnetic order is undecided, since the states that were compared may fill their orbitals differently."]}, "run_times": {"this_property": ["r²SCAN+U single point with band energies, 42 runs (24 atoms, 50 k-points, spin-polarised): from 92 s (bands at 2 k-points) to 13 min (bands at 370 k-points) on 16 vCPUs, summing to 4.9 h.", "BoltzTraP2, band interpolation and Boltzmann transport, 4 runs (24 atoms, 16 bands): from 3 s (93 irreducible k-points) to 12 s (1,674 irreducible k-points) on 4 vCPUs, summing to 22 s.", "BoltzTraP2, band interpolation and Boltzmann transport (24 atoms, 16 bands, 4,908 irreducible k-points): 4.1 min on 32 vCPUs (AMD EPYC).", "Together these used 80 vCPU-hours."]}}